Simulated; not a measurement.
{"formula": "TbTmGeCl2", "space_group": "P3m1", "property": "band gap", "method": {"name": "HSE06, without phonons or spin–orbit coupling", "program": "our DFT code", "known_error": "In our tests on six semiconductors with 4f electrons in the core, HSE06's gap was narrower than the measured one, mostly an edge of absorption, by 0.35 eV on average and by up to 0.6."}, "notes": ["Real 4f levels can lie within the gap, and absorb light below it.", "The remaining notes are on the crystal's structure and ground state.", "Tb and Tm are calculated as trivalent, with their 4f electrons held in the core, so those moments and levels are left out. Their PAW files are pslibrary's, regenerated with an added f projector that was set by agreement with VASP.", "Tm's empty 4f level may really lie below the conduction band, and narrow the gap. Tm is really divalent in salts such as its diiodide, but is held trivalent here. So this crystal may really lie above a mixture that holds Tm²⁺."], "values": {"band_gap_eV": 0.36, "gap_type": "indirect", "valence_top_at": "Γ", "conduction_bottom_at": "M", "least_direct_gap_eV": 0.91, "least_direct_gap_at": "M"}, "structure": {"cell": {"a": 4.033, "c": 9.103}, "sites": [["Tb", "1a", 0, 0, 0], ["Tm", "1b", "1/3", "2/3", 0.3501], ["Ge", "1c", "2/3", "1/3", 0.1783], ["Cl", "1a", 0, 0, 0.516], ["Cl", "1b", "1/3", "2/3", 0.8271]], "relaxed_in": "r²SCAN+rVV10", "starting_structure": "a calculated one from the Open Quantum Materials Database"}, "ground_state": {"method": "r²SCAN+rVV10", "program": "our DFT code", "energy_above_hull_meV_per_atom": 0, "band_gap_eV": 0.16, "magnetic_order_without_4f_moments": "none"}, "run_times": {"this_property": ["Our DFT code, HSE06 single point with band energies, 2 runs (5 atoms, 144 k-points): 79 s (bands at 2 k-points) and 1.9 min (bands at 6 k-points) on 16 vCPUs (Intel Xeon)."]}}